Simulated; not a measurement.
{"formula": "NaVOF4·H2O", "space_group": "Pna2_1", "property": "effective masses", "method": {"name": "r²SCAN without spin–orbit coupling or phonons, as the bare bands' conductivity masses, averaged over each edge's carriers at 300 K", "program": "The DFT code and BoltzTraP2 26.3.1"}, "notes": ["A carrier's mass is the harmonic mean over directions.", "The distance to the next band is the least at one k-point, among the states within 0.1 eV of the edge.", "A density-of-states mass gives the effective density of states at 300 K, and can lie under the conductivity mass where a band isn't parabolic.", "Values are capped at 50 mₑ. A heavier mass is only rough, and the interpolation's noise can make it far too light.", "Coordinates of k are in the reciprocal axes of the conventional cell.", "The remaining notes are on the crystal's structure and ground state.", "In a chromate or an alkali metal's vanadate, the gap in r²SCAN can be too wide, as four were by 15 to 23% in our tests."], "caution": "Some of these results are doubtful; see the notes after them.", "structure": {"cell": {"a": 9.811, "b": 9.533, "c": 4.893}, "sites": [["Na", "4a", 0.1246, 0.0956, 0], ["V", "4a", 0.111, 0.7278, 0.0337], ["O", "4a", 0.0156, 0.6156, 0.1709], ["O", "4a", 0.251, 0.9034, 0.8175], ["H", "4a", 0.1559, 0.403, 0.3828], ["H", "4a", 0.2561, 0.8879, 0.6218], ["F", "4a", -0.0196, 0.2421, 0.2185], ["F", "4a", 0.0317, 0.8917, 0.1588], ["F", "4a", 0.2294, 0.6145, 0.8577], ["F", "4a", 0.2596, 0.2577, 0.7954]], "relaxed_in": "r²SCAN", "starting_structure": "a measured one from the Crystallography Open Database"}, "values": {"electron_mass_mₑ": "over 50", "electron_masses_by_direction_mₑ": {"along a": "over 50", "along c": "over 50", "along b": "over 50"}, "electron_density_of_states_mass_mₑ": 40, "effective_density_of_conduction_states_at_300_K_per_cm3": 6.4e+21, "conduction_bottom_at": "zone-boundary point k = (0, 0.5, 0.5)", "distance_to_the_next_conduction_band_eV": 0.0, "hole_mass_mₑ": 16, "hole_masses_by_direction_mₑ": {"along b": 8.2, "along c": 19, "along a": "over 50"}, "hole_density_of_states_mass_mₑ": 25, "effective_density_of_valence_states_at_300_K_per_cm3": 3.1e+21, "valence_top_at": "Γ", "distance_to_the_next_valence_band_eV": 0.0}, "ground_state": {"method": "r²SCAN", "program": "dft", "energy_above_hull_meV_per_atom": 0, "magnetic_order": "none"}, "notes_on_the_results": {"notes": ["Electrons, whose edge lies at the zone-boundary point k = (0, 0.5, 0.5): 100 mₑ along a, 120 along c and 280 along b, with a harmonic mean of 140. Their density-of-states mass, with all bands and valleys, is 40.1 mₑ. Two bands meet at the edge.", "The valence band comes within 0.02 eV of its top at the zone-boundary point k = (0, 0.5, 0.5) too.", "Holes, whose edge lies at Γ: 8.22 mₑ along b, 18.6 along c and 150 along a, with a harmonic mean of 16.5. Their band comes within 0.02 eV of that edge at the zone-boundary point k = (0, 0.5, 0.5), where the gap counts as direct. Their density-of-states mass, with all bands and valleys, is 25.0 mₑ. At the edge's own wavevector, the next band lies 0.05 eV lower. Among the states within 0.1 eV of the edge, that vertical distance falls to zero.", "The remaining notes are on the crystal's structure and ground state.", "The crystal's relaxation moved far from the starting structure."], "on_the_method": {"known_error": "We have no test on bands as narrow as its electrons' and holes', whose masses depend strongly on the functional, and whose real carriers often hop as small polarons."}}, "run_times": {"this_property": ["r²SCAN single point with band energies, 5 runs (40 atoms, 24 k-points): from 22 s (bands at 28 k-points) to 1.9 min (bands at 320 k-points) on 16 vCPUs (AMD EPYC), summing to 5.2 min.", "r²SCAN single point with band energies (40 atoms, 24 k-points, bands at 2 k-points): 26 s on 4 vCPUs (AMD EPYC).", "BoltzTraP2, band interpolation and Boltzmann transport (40 atoms, 12 bands, 266 irreducible k-points): 5 s on 4 vCPUs (AMD EPYC).", "Together these used 85 vCPU-minutes."]}}